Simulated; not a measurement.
{"material": "amorphous B₅₉H₄₁ at 1.820 g/cm³", "nominal_atomic_percent": {"B": 59.0, "H": 41.0}, "how_its_cells_were_made": "Learned potentials (NEPs) cooled 6 melts of about 141 atoms (starting temperature 2100 to 2500 K) at 4.6 to 22 K/ps, at the stated density. Of several coolings of each, the amorphous one of lowest energy was annealed by the learned potential PET-MAD. The amorphous ones were 6 from NEP89. VASP, in r²SCAN+rVV10 without spin, then relaxed each glass's atoms at 0 K. Springs hindered gas molecules from forming while it was hot. The density is an input. So fast a quench leaves far more dangling bonds than a real film has, and the composition may really crystallise or unmix.", "remarks": ["Some of these results are doubtful; see the notes after them."], "cell": "Number 4 of 4. One cell's values scatter about the glass's.", "atoms_in_the_cell": {"B": 81, "H": 57}, "structure": {"method": "A learned potential's quench, last relaxed in r²SCAN+rVV10 by our DFT code.", "cubic_cell_side_angstrom": 9.478, "positions_angstrom": {"B": [[3.26, 0.05, 1.58], [3.55, 9.27, 6.31], [8.27, 1.69, 4.54], [4.18, 2.43, 7.28], [9.04, 2.95, 3.53], [7.17, 8.42, 5.71], [8.89, 0.13, 3.93], [8.44, 3.96, 0.72], [6.4, 4.26, 0.78], [1.84, 5.89, 0.7], [5.05, 7.75, 0.97], [7.78, 0.72, 0.19], [3.74, 3.54, 5.86], [1.52, 1.94, 6.58], [9.15, 1.17, 1.28], [4.52, 8.56, 2.45], [6.86, 4.41, 6.13], [7.27, 0.74, 3.49], [8.61, 8.78, 6.64], [5.88, 1.89, 2.45], [9.14, 1.5, 9.06], [4.69, 2.21, 5.36], [7.52, 1.4, 1.81], [5.33, 2.89, 1.17], [7.84, 4.42, 3.41], [5.01, 0.9, 6.56], [2.68, 1.9, 8.08], [3.18, 6.11, 3.29], [3.09, 9.06, 3.22], [6.14, 3.71, 2.57], [2.24, 0.41, 7.28], [6.16, 7.19, 6.38], [8.67, 7.92, 5.16], [8.73, 7.61, 7.88], [7.53, 2.09, 8.47], [5.52, 0.54, 3.46], [4.69, 6.06, 0.85], [2.44, 7.25, 9.16], [0.48, 0.39, 2.6], [2.0, 0.43, 5.68], [1.83, 1.81, 4.8], [2.08, 3.36, 5.51], [3.34, 5.72, 9.41], [7.62, 5.19, 4.82], [3.86, 7.57, 3.7], [0.44, 1.51, 3.99], [9.03, 6.16, 5.28], [4.25, 7.14, 9.06], [3.65, 8.58, 0.13], [4.65, 0.5, 5.03], [8.3, 9.37, 2.32], [3.28, 5.31, 1.65], [6.08, 5.6, 7.08], [4.7, 6.73, 2.44], [9.03, 5.96, 7.32], [6.23, 9.46, 4.9], [2.58, 3.3, 7.14], [3.81, 0.69, 7.79], [7.38, 3.83, 8.79], [8.64, 2.75, 1.89], [1.8, 5.97, 2.38], [1.73, 8.86, 2.25], [3.15, 0.84, 4.38], [2.09, 7.5, 3.34], [7.28, 6.58, 8.04], [6.11, 5.76, 5.36], [3.22, 2.72, 4.41], [2.05, 8.75, 0.61], [0.35, 2.79, 0.59], [7.63, 5.0, 1.88], [1.26, 7.38, 1.42], [8.92, 3.21, 8.7], [0.73, 2.14, 2.41], [0.18, 7.39, 6.45], [6.04, 2.9, 9.1], [7.57, 4.95, 7.57], [6.2, 1.45, 0.65], [7.17, 8.21, 7.41], [8.53, 4.7, 6.18], [7.29, 6.94, 4.7], [7.42, 2.55, 3.18]], "H": [[7.97, 8.31, 1.95], [5.36, 4.26, 3.26], [0.48, 5.54, 7.92], [3.4, 4.17, 1.87], [3.28, 5.34, 4.18], [1.38, 9.47, 9.46], [5.64, 2.6, 4.8], [1.57, 9.07, 7.75], [5.09, 5.31, 7.64], [4.26, 4.57, 5.78], [0.38, 2.05, 6.8], [5.16, 5.67, 4.71], [1.43, 4.28, 5.21], [6.48, 8.87, 8.08], [9.33, 4.08, 3.87], [3.48, 3.19, 3.37], [5.73, 5.34, 0.42], [7.04, 7.24, 3.58], [7.36, 6.15, 1.74], [5.08, 7.64, 6.41], [4.17, 2.94, 1.01], [7.64, 9.06, 0.01], [1.93, 7.29, 8.11], [1.36, 7.4, 6.39], [1.01, 5.24, 0.2], [0.08, 7.38, 1.29], [8.8, 5.12, 0.98], [0.45, 5.88, 4.58], [3.45, 4.88, 8.62], [6.49, 3.31, 6.12], [1.42, 7.49, 4.29], [5.09, 3.02, 8.14], [0.98, 5.23, 2.79], [1.81, 2.58, 2.31], [2.16, 4.2, 7.76], [6.06, 0.75, 7.05], [5.53, 0.53, 0.42], [7.34, 1.7, 7.38], [7.96, 1.94, 5.64], [3.52, 8.1, 6.37], [9.23, 7.88, 8.91], [9.36, 8.4, 4.19], [1.32, 9.03, 5.34], [9.26, 3.8, 6.07], [0.27, 0.84, 8.33], [3.43, 1.2, 1.42], [5.7, 8.9, 2.83], [6.17, 8.08, 0.8], [4.41, 7.56, 4.73], [6.99, 6.62, 9.18], [0.22, 3.66, 7.96], [9.02, 0.39, 6.68], [1.4, 3.28, 0.54], [5.72, 6.33, 2.88], [2.47, 2.02, 9.23], [4.25, 0.08, 8.83], [4.76, 7.27, 8.04]]}}, "density": {"method": "It's an input.", "g_per_cm3": 1.82}, "pressure": {"method": "The static pressure at that density, in r²SCAN+rVV10 by our DFT code.", "known_error": "It was within 1.5 GPa of VASP's in 19 films. It depends on the quench, and isn't a prediction of a deposited film's stress.", "caution": "Some of these results are doubtful; see the notes after them.", "gpa": 14.4, "notes_on_the_results": {"caution": ["At this density the quenched network is strongly compressed, so the values below aren't those of a film that is free of stress."]}}, "thermal_conductivity": {"method": "Calculated by the harmonic theory of Allen and Feldman, in r²SCAN+rVV10 without spin, by our plane-wave PAW DFT code. That relaxed the cell's atoms again at its volume, to 0.003 eV/Å, and found its force constants by perturbation theory, at 500 eV and the k-point (¼, ¼, ¼). They were interpolated to 4×4×4 wavevectors, with the long-ranged forces of the Born charges. A mode's diffusivity sums its couplings to the others by the heat flux, and we gave that sum's delta function a Gaussian's standard deviation of 2 meV, which is four spacings of the lower half of the modes. The modes have Bose–Einstein statistics, and the structure is frozen at every temperature. Anharmonicity, the long free paths of sound waves, any electrons' heat and a film's interfaces are left out.", "known_error": "It failed its check, and can read far too low. For 17 films of silicon nitride, silicon and carbon at room temperature, it gave a median 0.7 of the measured value, and 0.4 to 1.0 for eight in ten. It told them apart no better than one constant does. Hydrogenated silicon came out at a third of the measured value, and a bulk diamond-like carbon at under a tenth. Three carbon films read 0.8 to 1.5 at room temperature, and 0.4 to 0.9 at 100 K.", "cautions": ["Some of these results are doubtful; see the notes after them."], "at_300_k_w_per_m_k": 0.749, "along_x_y_and_z_at_300_k_w_per_m_k": [0.725, 0.681, 0.841], "by_temperature_w_per_m_k": {"100 K": 0.314, "150 K": 0.436, "200 K": 0.547, "250 K": 0.653, "300 K": 0.749, "400 K": 0.9, "500 K": 1.0, "600 K": 1.07}, "notes_on_the_results": {"cautions": ["In this cell, halving or doubling the Gaussian changes the value at 300 K by 11%.", "In this cell, halving or doubling the Gaussian changes the value at 100 K by 27%."]}}, "dielectric_response": {"method": "Perturbation theory in r²SCAN+rVV10 by our DFT code, on a shifted 2×2×2 mesh, with the ions' part from the harmonic modes at Γ. One soft mode can dominate that part in a cell.", "known_error": "These weren't checked against measurements, and defect levels in a quenched cell's gap can inflate them. In 16 cells the electronic constant was a median 7% above that of a method in VASP, and the static one 11%.", "electronic_dielectric_constant": 6.2, "static_dielectric_constant": 7.42, "mean_born_charges_e": {"B": 0.14, "H": -0.2}}, "notes_on_the_results": {"remarks": ["At this density 2 of the 6 melts ended with a large hole, or with no network that runs through the cell in all three directions, and are left out."]}, "run_times": ["r²SCAN+rVV10 relaxation, perturbation theory with a field and Allen–Feldman sums in our DFT code (138 atoms): 466 s on 16 vCPUs (AMD EPYC)."]}